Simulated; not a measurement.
{"formula": "Er2YbSe4", "space_group": "Pnma", "property": "band gap", "method": {"name": "HSE06, without phonons or spin–orbit coupling", "program": "our DFT code", "known_error": "In our tests on two compounds of divalent ytterbium, HSE06's gap without spin–orbit coupling was 0.3 and 0.85 eV narrower than the measured one."}, "notes": ["Real 4f levels can lie within the gap, and absorb light below it.", "Spin–orbit coupling, which is left out, may narrow this gap.", "The remaining notes are on the crystal's structure and ground state.", "Er is calculated as trivalent, with its 4f electrons held in the core, so their moment and levels are left out. Its PAW file is pslibrary's, regenerated with an added f projector that was set by agreement with VASP.", "r²SCAN binds trivalent Yb too weakly, by about 0.6 eV for each Yb atom beyond its usual error, and divalent YbCl₂ by 0.4, in our tests against measurement.", "The ground state's values with spin–orbit coupling are our DFT code's without it, plus the changes that VASP finds in r²SCAN, since our DFT code can't add it with our PAW files that hold 4f electrons in the core."], "caution": "The crystal's structure or ground state is in some doubt; see the notes after the results.", "values": {"band_gap_eV": 1.02, "gap_type": "direct", "valence_top_at": "Γ", "conduction_bottom_at": "Γ", "least_direct_gap_eV": 1.02, "band_gap_with_spin_orbit_eV": null}, "structure": {"cell": {"a": 13.262, "b": 3.974, "c": 13.492}, "sites": [["Er", "4c", 0.1078, 0.25, 0.0795], ["Er", "4c", 0.1479, 0.25, 0.6996], ["Yb", "4c", 0.3691, 0.25, 0.9148], ["Se", "4c", 0.0345, 0.25, 0.879], ["Se", "4c", 0.2144, 0.25, 0.2626], ["Se", "4c", 0.2557, 0.25, 0.5202], ["Se", "4c", 0.4714, 0.25, 0.1141]], "relaxed_in": "r²SCAN+rVV10", "starting_structure": "a calculated one from the Materials Project"}, "ground_state": {"method": "r²SCAN+rVV10", "program": "our DFT code", "energy_above_hull_meV_per_atom": 0, "band_gap_eV": 0.0, "band_gap_with_spin_orbit_eV": 0.0, "magnetic_order_without_the_4f_moments_of_Er": "none"}, "notes_on_the_results": {"notes": ["The structure was relaxed as a metal's, since r²SCAN+rVV10 leaves it no gap.", "The gap with spin–orbit coupling isn't calculated, since our PAW files with 4f electrons in the core are only scalar-relativistic. The change that VASP finds in the ground state's gap can't stand in for it, since that gap is closed or may be inverted.", "The remaining notes are on the crystal's structure and ground state.", "r²SCAN puts ytterbium's filled 4f states too high, which often closes a gap. In that functional the crystal's electrons nearly fill whole bands, so the real one may well be a semiconductor.", "Spin–orbit coupling takes the ground state's density of states at the Fermi level from 0.36 to 0.68 per eV per atom. So large a change may come from a sharp peak, and is then unreliable."]}, "run_times": {"this_property": ["Our DFT code, HSE06 single point with band energies (28 atoms, 12 k-points, bands at 5 k-points): 7.1 min on 32 vCPUs (AMD EPYC)."]}}